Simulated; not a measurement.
{"formula": "C4H8Br2O2Zn", "space_group": "P2_1/c", "property": "electric field gradients and quadrupole couplings", "method": {"name": "r²SCAN+rVV10", "program": "dft", "known_error": "In our tests on 74 crystals, 83 quadrupole couplings of various elements lay typically 10% from the measured ones, and within 25% four times in five, though small ones can be far off."}, "notes": ["The gradients are for atoms at rest. Vzz is the tensor's principal value of largest size. A coupling is the size of eQVzz/h, for the isotope's tabulated quadrupole moment Q (Stone, IAEA, INDC(NDS)-0833, 2021). A site's number counts its element's sites in the structure's order.", "Our tests had no ²H. Where water or a CH₃, NH₃ or NH₄ group turns, a measured coupling is an average, and can be far smaller.", "The remaining notes are on the crystal's structure and ground state.", "The gap in r²SCAN+rVV10 is typically 20 to 30% too narrow, by our tests."], "caution": "Some of these results are doubtful; see the notes after them.", "structure": {"cell": {"a": 7.065, "b": 11.779, "c": 11.086, "beta": 119.25}, "sites": [["Zn", "4e", 0.1151, 0.1836, 0.2694], ["H", "4e", 0.1324, 0.5561, 0.8442], ["H", "4e", 0.1464, 0.1326, 0.9787], ["H", "4e", 0.2242, 0.6167, 0.572], ["H", "4e", 0.2382, 0.5066, 0.0173], ["H", "4e", 0.2761, 0.5537, 0.444], ["H", "4e", 0.3545, 0.0805, 0.1415], ["H", "4e", 0.4047, 0.6925, 0.0191], ["H", "4e", 0.4896, 0.6397, 0.902], ["C", "4e", 0.1765, 0.5498, 0.4941], ["C", "4e", 0.1912, 0.0655, 0.0562], ["C", "4e", 0.2783, 0.5279, 0.9363], ["C", "4e", 0.4523, 0.6169, 0.9838], ["O", "4e", 0.045, 0.0705, 0.1129], ["O", "4e", 0.3521, 0.0742, 0.3986], ["Br", "4e", 0.1818, 0.6817, 0.1955], ["Br", "4e", 0.2878, 0.1545, 0.7544]], "relaxed_in": "r²SCAN+rVV10", "starting_structure": "a measured one from the Crystallography Open Database"}, "values": {"sites": {"Zn": {"Vzz_1e21_V_per_m2": -5.25, "asymmetry": 0.97, "isotope": "67Zn", "quadrupole_coupling_size_MHz": 15.5, "highest_NQR_line_MHz": 4.12}, "H1": {"Vzz_1e21_V_per_m2": 2.65, "asymmetry": 0.09, "isotope": "2H", "quadrupole_coupling_size_MHz": 0.183, "highest_NQR_line_MHz": 0.142}, "H2": {"Vzz_1e21_V_per_m2": 2.61, "asymmetry": 0.07, "isotope": "2H", "quadrupole_coupling_size_MHz": 0.181, "highest_NQR_line_MHz": 0.139}, "H3": {"Vzz_1e21_V_per_m2": 2.56, "asymmetry": 0.07, "isotope": "2H", "quadrupole_coupling_size_MHz": 0.177, "highest_NQR_line_MHz": 0.136}, "H4": {"Vzz_1e21_V_per_m2": 2.58, "asymmetry": 0.08, "isotope": "2H", "quadrupole_coupling_size_MHz": 0.178, "highest_NQR_line_MHz": 0.137}, "H5": {"Vzz_1e21_V_per_m2": 2.67, "asymmetry": 0.09, "isotope": "2H", "quadrupole_coupling_size_MHz": 0.184, "highest_NQR_line_MHz": 0.142}, "H6": {"Vzz_1e21_V_per_m2": 2.64, "asymmetry": 0.09, "isotope": "2H", "quadrupole_coupling_size_MHz": 0.182, "highest_NQR_line_MHz": 0.141}, "H7": {"Vzz_1e21_V_per_m2": 2.68, "asymmetry": 0.08, "isotope": "2H", "quadrupole_coupling_size_MHz": 0.185, "highest_NQR_line_MHz": 0.143}, "H8": {"Vzz_1e21_V_per_m2": 2.57, "asymmetry": 0.07, "isotope": "2H", "quadrupole_coupling_size_MHz": 0.178, "highest_NQR_line_MHz": 0.137}, "C1": {"Vzz_1e21_V_per_m2": 4.9, "asymmetry": 0.21}, "C2": {"Vzz_1e21_V_per_m2": 4.8, "asymmetry": 0.19}, "C3": {"Vzz_1e21_V_per_m2": 4.9, "asymmetry": 0.21}, "C4": {"Vzz_1e21_V_per_m2": 4.87, "asymmetry": 0.19}, "O1": {"Vzz_1e21_V_per_m2": -18.6, "asymmetry": 0.66, "isotope": "17O", "quadrupole_coupling_size_MHz": 11.5, "highest_NQR_line_MHz": 3.22}, "O2": {"Vzz_1e21_V_per_m2": -18.2, "asymmetry": 0.67, "isotope": "17O", "quadrupole_coupling_size_MHz": 11.3, "highest_NQR_line_MHz": 3.15}, "Br1": {"Vzz_1e21_V_per_m2": 28.2, "asymmetry": 0.1, "Vzz_axis": "towards a neighbouring Zn", "isotope": "79Br", "quadrupole_coupling_size_MHz": 211, "highest_NQR_line_MHz": 106}, "Br2": {"Vzz_1e21_V_per_m2": 28.5, "asymmetry": 0.11, "Vzz_axis": "towards a neighbouring Zn", "isotope": "79Br", "quadrupole_coupling_size_MHz": 213, "highest_NQR_line_MHz": 107}}}, "ground_state": {"method": "r²SCAN+rVV10", "program": "dft", "energy_above_hull_meV_per_atom": 164, "magnetic_order": "none"}, "notes_on_the_results": {"notes": ["By Löwdin's projections, Br1's p orbital along the axis of Vzz holds 1.75 electrons, and the two across it 1.95 each on average; Br2's p orbital along the axis of Vzz holds 1.74 electrons, and the two across it 1.95 each on average. These counts move charge from anions to cations, so they compare only between sites with like neighbours, and to about 0.03 electron. In our tests such counts followed large changes of a gradient, but not always those of about 10%.", "Where the asymmetry is near 1, Vzz's sign and axis say little."]}, "run_times": {"this_property": ["r²SCAN+rVV10 single point with electric field gradients (68 atoms, 48 k-points): 24 s on 16 vCPUs (AMD EPYC).", "r²SCAN+rVV10 single point (68 atoms, 48 k-points): 42 s on 16 vCPUs (AMD EPYC).", "Together these used 18 vCPU-minutes."]}}